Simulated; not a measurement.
{"formula": "Cs2Zr7CI18", "space_group": "R-3", "property": "orbital make-up of the electronic states", "method": {"name": "r²SCAN+rVV10, with Löwdin's projections of the states", "program": "our DFT code", "known_error": "In our tests on 61 crystals, our DFT code and VASP agreed within 0.05 eV on a centre and 1 point on a share nine times in ten, but another choice of orbitals often changes a share by 10 to 60% of itself, and typically moves a centre by 0.1 eV, or by 0.3 for an early metal's d and 0.7 for a metal's p."}, "notes": ["Our DFT code projects the states on free atoms' orbitals, made orthogonal by Löwdin's method, and our own script averages over energy, so counts and shares are approximate.", "A shell's centre is the mean energy of the middle 80% of its filled states, over all its element's atoms, and its marks are the means around their 10% and 90% points. Its count includes its share of the bonds, so a formally empty shell has one too.", "Energies are from the valence-band top, and states are counted down to −17 eV. A shell may have gaps between its marks, so its centre is a mean and needn't be a level. Weight in a distant band can pull a mark far out, and the centre too.", "The shares of the highest filled and the lowest empty state are means over any states that are degenerate with them. Those within 0.3 eV can differ, since a flatter band nearby can outweigh that state.", "The rest of the states lies in shells that aren't named, such as most elements' outer s, or in no orbital, as between the atoms. Most metals' empty p shells aren't projected on, so their neighbours' counts and shares take in part of that weight.", "The empty d shell of Cs isn't projected on, so the other atoms' shares take in part of that weight.", "These states are calculated without spin–orbit coupling, which would split Cs 5p and I 5p."], "caution": "The crystal's structure or ground state is in some doubt; see the notes after the results.", "values": {"filled_shells": {"Cs 5p": {"electrons_per_atom": 6.0, "centre_eV": -9.58, "lower_mark_eV": -9.6, "upper_mark_eV": -9.5}, "Zr 4d": {"electrons_per_atom": 2.9, "centre_eV": -3.3, "lower_mark_eV": null, "upper_mark_eV": -0.9}, "C 2p": {"electrons_per_atom": 3.2, "centre_eV": -4.17, "lower_mark_eV": -5.5, "upper_mark_eV": -3.7}, "I 5p": {"electrons_per_atom": 5.3, "centre_eV": -3.77, "lower_mark_eV": -5.3, "upper_mark_eV": -2.4}}, "shares_within_0.3_eV_of_the_valence_band_top_percent": {"Zr 4d": 71, "I 5p": 23, "the rest": 6}, "shares_within_0.3_eV_of_the_conduction_band_bottom_percent": {"Zr 4d": 79, "I 5p": 16, "the rest": 4}, "shares_of_the_highest_filled_state_percent": {"Zr 4d": 71, "I 5p": 24, "the rest": 5}, "shares_of_the_lowest_empty_state_percent": {"Zr 4d": 83, "I 5p": 12, "the rest": 5}}, "structure": {"cell": {"a": 10.76, "c": 29.416}, "sites": [["Cs", "6c", 0, 0, 0.2766], ["Zr", "3a", 0, 0, 0], ["Zr", "18f", 0.0423, 0.1908, 0.5444], ["C", "3b", 0, 0, 0.5], ["I", "18f", 0.0373, 0.235, 0.9438], ["I", "18f", 0.045, 0.2431, 0.1671], ["I", "18f", 0.0522, 0.2374, 0.3882]], "relaxed_in": "r²SCAN+rVV10", "starting_structure": "a calculated one from the Materials Project"}, "ground_state": {"method": "r²SCAN+rVV10", "program": "our DFT code", "energy_above_hull_meV_per_atom": 0, "magnetic_order": "none"}, "notes_on_the_results": {"notes": ["Part of Zr 4d lies far down, among the s bands, which pull its lower mark down to −8.1 eV, so that isn't given as a value.", "The highest energy at which Cs 5p holds most of the states is −9.52 eV, and the next band begins 3.55 eV above that.", "The remaining notes are on the crystal's structure and ground state.", "The ground state's band edges weren't searched for again with spin–orbit coupling, so its gap with that may be too wide.", "In r²SCAN+rVV10, a gap as narrow as this crystal's is often half the real one, or less."]}, "run_times": {"this_property": ["Our DFT code, r²SCAN+rVV10 single point with density of states (28 atoms, 4×4×4 k-mesh, 7×7×7 k-mesh for the density of states): 3.3 min on 16 vCPUs (AMD EPYC)."]}}